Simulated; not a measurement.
{"material": "ZrO2 with Y on 6.25% of the cation sites and Nb on 6.25% of the cation sites, as a (001) film at 0% biaxial strain", "series": ["Fluorite oxides with 2 Y on cation sites and 2 Nb on cation sites, in a cell of 32 formula units, as a (001) film at 0% strain: the host changes", "ZrO2 with 2 X on cation sites and 2 Nb on cation sites, in a cell of 32 formula units, as a (001) film at 0% strain: the element X changes", "ZrO2 with 2 Y on cation sites and 2 Nb on cation sites, in a cell of 32 formula units, as a (001) film: the strain changes"], "method": "Plane-wave PAW DFT in our DFT code, with static nuclei, in a neutral periodic cell of 32 formula units, Zr28Y2Nb2O64. Structures were searched with the learned potential PET-MAD, which also proposed the steps, and relaxed on r²SCAN+rVV10's forces at the k-point (¼, ¼, ¼). Values in r²SCAN, PBEsol and LDA are each relaxed again in that functional, on its own lattice, and HSE06's are single points on the r²SCAN+rVV10 structures. Energies, gaps and charges are taken on four k-points that include Γ, after a search for lower electronic states, which also tries spin in the main method, and in the others if the gap is narrow. A gap is between the last filled and the first empty level there, a defect's included. The smooth cutoff is centred at 570 eV, or 510 eV in HSE06. The film is a bulk cell with no surfaces, whose plane is held at this strain from the same composition's stress-free polar phase (positive is tensile). It can stretch and shear out of that plane. The polar phase's long axis is a, its polar and spacer layers alternate along b, and its polar axis is c. Space groups are those of the pure oxides. Each phase was tested for a plateau by relaxing its atoms further, towards 0.001 eV/Å, and then its cell if they moved, and any fall of over 0.5 meV per formula unit was kept. The cations are in one fixed quasi-random arrangement. Coordinations are Hoppe's effective ones, with their weighted bond lengths. The search for the tetragonal phase leans against forms in which Hf and Zr lose their eighth bond, and of two searches for a sevenfold phase, one that keeps it whole is preferred to one that half collapses. Each rival phase is clamped to the same plane, in the lowest of the orientations that fit it best. The polar phase has the film's named orientation, and is listed again in its own lowest one, which is the fair match for its rivals. Lattices are in the first one's axes. The orientations that are tried follow the pure phase's shape and symmetry, so with dopants or vacancies an untried one can lie lower. The other methods keep the main one's orientations, which needn't be their lowest, as the functionals differ in how far they favour a denser one. A phase that wasn't found may last in an orientation that fits less well. Two cells' levels are lined up by the mean electrostatic potential at their O atoms. There is no vibrational, surface or interface energy.", "known_errors": ["The checks against measurements give mean differences, for r²SCAN+rVV10 unless another method is named. Our marks were set beforehand. A value's is in brackets, and changes between compositions or stresses have to be within 50% of their size, with 80% going the right way.", "The polar phase's lattice constants, against measured ones of HfO2 with Ce, Y or Zr and of ZrO2: 0.6% off on 16 values (mark 1%). This met our marks.", "The HSE06 gap, against a film of Hf0.5Zr0.5O2: 6% too high on 1 value (mark 10%). This met our marks.", "The tetragonal phase's energy over the monoclinic's at 0 K, against the heats of that change in hot HfO2 and ZrO2: 28% too high on 2 values (mark 30%); the change is 98% off. This missed our marks.", "Whether the dopants with which one lab found a high remanent polarisation (Y, La, Sr, Ba, Nd, Sm and Er) favour polar over monoclinic HfO2, at 6.25%, more than those with a low one (Al, Ga, In, Mg, Co and Ni): 42 of 42 pairs go the right way. This met our marks. The order within either group wasn't tested.", "Which way HfO2's phases move with more Y, Sr, Ba, Mg or Ce, against experiment: 5 of 6 go the right way. This met our marks. The wrong one is Mg's.", "Other dopants weren't checked, nor the effects of vacancies or strain.", "VASP's r²SCAN+rVV10 differs by 6% on 23 energies (of 36 meV per formula unit on average).", "In undoped crystals, on 33 energies (of 47 meV per formula unit on average), the differences from the RPA are 6% for r²SCAN+rVV10, 33% for r²SCAN, 13% for PBEsol, 35% for LDA and 50% for HSE06.", "A doped cell's stress-free phases are searched twice, the second time harder. So a lower form may remain.", "Another quasi-random arrangement of the dopants changed 84 energies between phases by 24% on average, and 28 meV per formula unit at most."], "energy_over_the_polar_phase_meV_per_formula_unit": {"monoclinic (P2₁/c)": {"r²SCAN+rVV10": -23.9, "r²SCAN": -36.6, "PBEsol": -41.1, "LDA": -29.4, "HSE06": -46.1, "methods_agree_on_the_sign": "yes"}, "antipolar orthorhombic (Pbca)": {"r²SCAN+rVV10": -12.0, "r²SCAN": -7.2, "PBEsol": -9.5, "LDA": -12.1, "HSE06": -4.4, "methods_agree_on_the_sign": "yes"}, "tetragonal (P4₂/nmc)": {"r²SCAN+rVV10": 16.2, "r²SCAN": 17.4, "PBEsol": 18.6, "LDA": 10.1, "HSE06": 18.9, "methods_agree_on_the_sign": "yes"}, "best-oriented polar": {"r²SCAN+rVV10": 0.0, "r²SCAN": 0.0, "PBEsol": 0.0, "LDA": 0.0, "HSE06": 0.0, "methods_agree_on_the_sign": "too close to tell"}}, "lowest_of_these": {"r²SCAN+rVV10": "monoclinic", "r²SCAN": "monoclinic", "PBEsol": "monoclinic", "LDA": "monoclinic", "HSE06": "monoclinic"}, "changes": {"from": "ZrO2 with Y on 6.25% of the cation sites and Nb on 6.25% of the cation sites, stress-free", "the monoclinic (P2₁/c) phase's energy over that of the polar phase in the film's named orientation, in meV per formula unit": {"r²SCAN+rVV10": 3.5, "r²SCAN": 6.4, "PBEsol": 4.9, "LDA": 3.8, "HSE06": 7.9, "methods_agree_on_the_sign": "yes"}, "the antipolar orthorhombic (Pbca) phase's energy over that of the polar phase in the film's named orientation, in meV per formula unit": {"r²SCAN+rVV10": 0.9, "r²SCAN": 1.4, "PBEsol": 0.7, "LDA": 0.5, "HSE06": 1.4, "methods_agree_on_the_sign": "too close to tell"}, "the tetragonal (P4₂/nmc) phase's energy over that of the polar phase in the film's named orientation, in meV per formula unit": {"r²SCAN+rVV10": 5.9, "r²SCAN": 4.0, "PBEsol": 7.1, "LDA": 12.9, "HSE06": 4.5, "methods_agree_on_the_sign": "yes"}, "the polar phase's gap, in eV": {"r²SCAN+rVV10": 0.0, "r²SCAN": 0.0, "PBEsol": 0.0, "LDA": 0.0, "HSE06": 0.0, "methods_agree_on_the_sign": "too close to tell"}, "the polar phase's last filled and first empty levels, in eV": {"HSE06": [0.0, 0.0]}}, "phases": {"polar orthorhombic (Pca2₁)": {"search": "PET-MAD relaxed 17 starts, of which 17 kept this phase, and r²SCAN+rVV10 refined 1.", "r²SCAN+rVV10": {"a_b_c_A": [5.276, 5.069, 5.092], "angles_deg": [89.8, 89.9, 90.0], "volume_per_cation_site_A3": 34.04, "by_element": {"Y": {"coordination": 6.8, "bond_A": 2.263, "bader_charge_e": 2.25}, "Zr": {"coordination": 6.7, "bond_A": 2.146, "bader_charge_e": 2.69}, "Nb": {"coordination": 6.4, "bond_A": 2.042, "bader_charge_e": 2.88}, "O": {"coordination": 3.3, "bond_A": 2.141, "bader_charge_e": -1.34}}, "mean_anion_shifts_from_fluorite_A": {"tetragonal_along_a": 0.357, "polar_along_c": 0.284, "antipolar_along_c": 0.276}, "mean_stress_in_the_plane_GPa": 0.0, "rms_shift_from_the_pure_phase_A": 0.07}, "r²SCAN": {"a_b_c_A": [5.293, 5.08, 5.107], "angles_deg": [89.7, 89.9, 90.0]}, "PBEsol": {"a_b_c_A": [5.262, 5.059, 5.079], "angles_deg": [89.8, 89.9, 90.0]}, "LDA": {"a_b_c_A": [5.217, 5.023, 5.039], "angles_deg": [89.8, 89.9, 90.0]}, "gap_eV": {"r²SCAN+rVV10": 3.59, "r²SCAN": 3.6, "PBEsol": 3.16, "LDA": 3.18, "HSE06": 4.69}}, "monoclinic (P2₁/c)": {"search": "PET-MAD relaxed 19 starts, of which 19 kept this phase, and r²SCAN+rVV10 refined 2.", "r²SCAN+rVV10": {"a_b_c_A": [5.276, 5.069, 5.276], "angles_deg": [98.5, 90.0, 90.0], "volume_per_cation_site_A3": 34.88, "by_element": {"Y": {"coordination": 6.8, "bond_A": 2.252, "bader_charge_e": 2.24}, "Zr": {"coordination": 6.7, "bond_A": 2.141, "bader_charge_e": 2.68}, "Nb": {"coordination": 6.4, "bond_A": 2.044, "bader_charge_e": 2.88}, "O": {"coordination": 3.4, "bond_A": 2.138, "bader_charge_e": -1.33}}, "mean_stress_in_the_plane_GPa": -0.7}, "r²SCAN": {"a_b_c_A": [5.293, 5.08, 5.311], "angles_deg": [98.7, 90.0, 90.0]}, "PBEsol": {"a_b_c_A": [5.262, 5.059, 5.286], "angles_deg": [98.9, 90.0, 90.0]}, "LDA": {"a_b_c_A": [5.217, 5.023, 5.236], "angles_deg": [98.9, 90.0, 90.0]}, "gap_eV": {"r²SCAN+rVV10": 3.62, "r²SCAN": 3.58, "PBEsol": 3.15, "LDA": 3.19, "HSE06": 4.69}, "last_filled_and_first_empty_levels'_shifts_from_the_polar_phase_eV": {"HSE06": [-0.08, -0.09]}}, "antipolar orthorhombic (Pbca)": {"search": "PET-MAD relaxed 18 starts, of which 18 kept this phase, and r²SCAN+rVV10 refined 2.", "r²SCAN+rVV10": {"a_b_c_A": [5.276, 5.069, 5.042], "volume_per_cation_site_A3": 33.71, "by_element": {"Y": {"coordination": 6.9, "bond_A": 2.265, "bader_charge_e": 2.25}, "Zr": {"coordination": 6.8, "bond_A": 2.149, "bader_charge_e": 2.69}, "Nb": {"coordination": 6.7, "bond_A": 2.053, "bader_charge_e": 2.88}, "O": {"coordination": 3.4, "bond_A": 2.143, "bader_charge_e": -1.34}}, "mean_stress_in_the_plane_GPa": -0.3}, "r²SCAN": {"a_b_c_A": [5.293, 5.08, 5.053]}, "PBEsol": {"a_b_c_A": [5.262, 5.059, 5.032]}, "LDA": {"a_b_c_A": [5.217, 5.023, 4.997]}, "gap_eV": {"r²SCAN+rVV10": 3.63, "r²SCAN": 3.61, "PBEsol": 3.19, "LDA": 3.23, "HSE06": 4.72}, "last_filled_and_first_empty_levels'_shifts_from_the_polar_phase_eV": {"HSE06": [-0.13, -0.1]}}, "tetragonal (P4₂/nmc)": {"search": "PET-MAD relaxed 18 starts, of which 18 kept this phase, and r²SCAN+rVV10 refined 2.", "r²SCAN+rVV10": {"a_b_c_A": [5.276, 5.069, 5.088], "angles_deg": [89.8, 90.2, 90.0], "volume_per_cation_site_A3": 34.02, "by_element": {"Y": {"coordination": 7.6, "bond_A": 2.306, "bader_charge_e": 2.26}, "Zr": {"coordination": 6.4, "bond_A": 2.146, "bader_charge_e": 2.69}, "Nb": {"coordination": 4.4, "bond_A": 1.926, "bader_charge_e": 2.84}, "O": {"coordination": 3.1, "bond_A": 2.136, "bader_charge_e": -1.34}}, "mean_stress_in_the_plane_GPa": 0.6, "rms_shift_from_the_pure_phase_A": 0.11, "share_of_Hf_and_Zr_with_eight_bonds_of_those_that_vacancies_allow": 1}, "r²SCAN": {"a_b_c_A": [5.293, 5.08, 5.103], "angles_deg": [89.8, 90.5, 90.0]}, "PBEsol": {"a_b_c_A": [5.262, 5.059, 5.074], "angles_deg": [89.8, 90.2, 90.0]}, "LDA": {"a_b_c_A": [5.217, 5.023, 5.029]}, "gap_eV": {"r²SCAN+rVV10": 3.78, "r²SCAN": 3.81, "PBEsol": 3.35, "LDA": 3.3, "HSE06": 4.87}, "last_filled_and_first_empty_levels'_shifts_from_the_polar_phase_eV": {"HSE06": [-0.16, 0.03]}}, "best-oriented polar": {"search": "PET-MAD relaxed 18 starts, of which 18 kept this phase, and r²SCAN+rVV10 refined 2.", "r²SCAN+rVV10": {"a_b_c_A": [5.276, 5.069, 5.092], "angles_deg": [89.8, 89.9, 90.0], "volume_per_cation_site_A3": 34.04, "by_element": {"Y": {"coordination": 6.8, "bond_A": 2.263, "bader_charge_e": 2.25}, "Zr": {"coordination": 6.7, "bond_A": 2.146, "bader_charge_e": 2.69}, "Nb": {"coordination": 6.4, "bond_A": 2.042, "bader_charge_e": 2.88}, "O": {"coordination": 3.3, "bond_A": 2.141, "bader_charge_e": -1.34}}, "mean_stress_in_the_plane_GPa": 0.0}, "r²SCAN": {"a_b_c_A": [5.293, 5.08, 5.107], "angles_deg": [89.7, 89.9, 90.0]}, "PBEsol": {"a_b_c_A": [5.262, 5.059, 5.079], "angles_deg": [89.8, 89.9, 90.0]}, "LDA": {"a_b_c_A": [5.217, 5.023, 5.039], "angles_deg": [89.8, 89.9, 90.0]}, "gap_eV": {"r²SCAN+rVV10": 3.59, "r²SCAN": 3.6, "PBEsol": 3.16, "LDA": 3.18, "HSE06": 4.69}, "last_filled_and_first_empty_levels'_shifts_from_the_polar_phase_eV": {"HSE06": [0.0, 0.0]}}, "non-polar orthorhombic (Pbcn)": {"not_found": "It wasn't found without stress, so it wasn't tried as a film."}}, "r²SCAN+rVV10_structure_of_the_polar_phase": {"cell_A": [[10.551, 0.0, 0.0], [0.0, 10.138, 0.0], [0.018, 0.043, 10.184]], "fractional_positions": {"Y": "0.0125 0.0075 0.0020; 0.5131 0.5045 0.5010", "Zr": "0.0161 0.0085 0.5003; 0.9847 0.2428 0.2516; 0.9864 0.2413 0.7493; 0.0142 0.5082 0.0008; 0.0152 0.5083 0.4997; 0.9840 0.7422 0.2528; 0.9824 0.7409 0.7498; 0.2350 0.0090 0.2485; 0.2344 0.0092 0.7499; 0.2635 0.2401 0.9963; 0.2666 0.2395 0.4971; 0.2345 0.5081 0.7519; 0.2675 0.7430 0.9979; 0.2638 0.7432 0.5016; 0.5155 0.0087 0.0013; 0.5142 0.0071 0.4973; 0.4869 0.2416 0.2517; 0.4847 0.2394 0.7505; 0.5148 0.5079 0.9993; 0.4860 0.7412 0.2494; 0.7360 0.0104 0.2500; 0.7378 0.0088 0.7531; 0.7656 0.2442 0.0019; 0.7665 0.2412 0.5018; 0.7346 0.5109 0.2495; 0.7340 0.5077 0.7497; 0.7667 0.7423 0.9984; 0.7640 0.7412 0.4991", "Nb": "0.2340 0.5095 0.2487; 0.4847 0.7414 0.7480", "O": "0.1368 0.1516 0.1300; 0.1176 0.1436 0.3760; 0.1343 0.1429 0.6241; 0.1240 0.1511 0.8710; 0.0697 0.4173 0.1877; 0.1879 0.4127 0.4206; 0.0696 0.4088 0.6777; 0.1843 0.4123 0.9316; 0.1423 0.6398 0.1298; 0.1153 0.6429 0.3754; 0.1357 0.6418 0.6257; 0.1146 0.6433 0.8773; 0.0731 0.9056 0.1912; 0.1860 0.9103 0.4336; 0.0691 0.9072 0.6790; 0.1904 0.9063 0.9251; 0.3839 0.1147 0.1251; 0.3669 0.0975 0.3750; 0.3842 0.1051 0.6250; 0.3677 0.1039 0.8760; 0.3125 0.3552 0.1836; 0.4310 0.3258 0.4260; 0.3199 0.3451 0.6743; 0.4312 0.3407 0.9304; 0.3828 0.6035 0.1278; 0.3543 0.6073 0.3694; 0.3857 0.6172 0.6341; 0.3678 0.6085 0.8751; 0.3235 0.8459 0.1713; 0.4348 0.8357 0.4309; 0.3225 0.8399 0.6842; 0.4404 0.8367 0.9212; 0.6340 0.1442 0.1255; 0.6159 0.1420 0.3748; 0.6344 0.1366 0.6261; 0.6139 0.1445 0.8771; 0.5659 0.4095 0.1797; 0.6900 0.4041 0.4236; 0.5724 0.4042 0.6906; 0.6843 0.4143 0.9345; 0.6327 0.6438 0.1221; 0.6212 0.6499 0.3712; 0.6321 0.6506 0.6315; 0.6103 0.6484 0.8714; 0.5677 0.9103 0.1810; 0.6833 0.9114 0.4332; 0.5622 0.8992 0.6855; 0.6845 0.9130 0.9331; 0.8786 0.1138 0.1319; 0.8670 0.1069 0.3778; 0.8867 0.1051 0.6270; 0.8607 0.1140 0.8726; 0.8220 0.3479 0.1775; 0.9385 0.3381 0.4329; 0.8191 0.3413 0.6791; 0.9371 0.3402 0.9316; 0.8865 0.6107 0.1249; 0.8669 0.6048 0.3757; 0.8830 0.6060 0.6244; 0.8638 0.6006 0.8757; 0.8193 0.8441 0.1769; 0.9328 0.8398 0.4308; 0.8155 0.8421 0.6785; 0.9283 0.8316 0.9218"}}, "run_times": ["one phase's search with PET-MAD, and its r²SCAN+rVV10 relaxations in our DFT code, 3 runs (96 atoms): 204 to 312 s each on 4 vCPUs (AMD EPYC).", "one phase's search with PET-MAD, and its r²SCAN+rVV10 relaxations in our DFT code, 7 runs (96 atoms): 144 to 437 s each on 8 vCPUs (AMD EPYC).", "tighter r²SCAN+rVV10 relaxations of the phases in our DFT code, 6 runs (96 atoms): 41 to 179 s each on 8 vCPUs (AMD EPYC, Intel Xeon).", "one phase's r²SCAN+rVV10 relaxations in our DFT code as a clamped film, with starts and steps from PET-MAD, 5 runs (96 atoms): 144 to 474 s each on 8 vCPUs (AMD EPYC 9755, Intel Xeon).", "r²SCAN+rVV10 single points in our DFT code, with a search for lower electronic states and Bader charges (96 atoms): 2,321 s on 8 vCPUs (Intel Xeon).", "the phases, bands and saddle relaxed again in r²SCAN, in our DFT code, with steps from PET-MAD (96 atoms): 2,424 s on 8 vCPUs (Intel Xeon).", "tighter r²SCAN relaxations of the phases in our DFT code (96 atoms): 342 s on 8 vCPUs (Intel Xeon).", "r²SCAN single points in our DFT code, with a search for lower electronic states (96 atoms): 651 s on 8 vCPUs (Intel Xeon).", "the phases, bands and saddle relaxed again in PBEsol, in our DFT code, with steps from PET-MAD (96 atoms): 1,639 s on 8 vCPUs (Intel Xeon).", "tighter PBEsol relaxations of the phases in our DFT code (96 atoms): 152 s on 8 vCPUs (AMD EPYC).", "PBEsol single points in our DFT code, with a search for lower electronic states (96 atoms): 140 s on 8 vCPUs (AMD EPYC).", "the phases, bands and saddle relaxed again in LDA, in our DFT code, with steps from PET-MAD (96 atoms): 1,967 s on 8 vCPUs (Intel Xeon).", "tighter LDA relaxations of the phases in our DFT code (96 atoms): 576 s on 8 vCPUs (Intel Xeon).", "LDA single points in our DFT code, with a search for lower electronic states (96 atoms): 106 s on 8 vCPUs (AMD EPYC).", "HSE06 single points in our DFT code, with a search for lower electronic states (96 atoms): 2,066 s on 16 vCPUs (AMD EPYC)."]}